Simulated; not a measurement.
{"formula": "La6Sn2N", "space_group": "Fm-3m", "property": "magnetic ground state among collinear orders", "method": {"name": "r²SCAN", "program": "dft", "known_error": "On metals with no moment on V to Ni or in an f shell in our tests, it told rightly whether a magnet has a net moment or is an antiferromagnet in 4 of 7, gave moments to 7 of 18 that have no magnetic order, and made weak magnets' moments several times too large. Its competing phases and elements may have used any of our builds. Put on one zero, their energies agreed within 0.13 meV per atom in nine of ten, but about one magnetic run in fifty ended in another state."}, "notes": ["The moments are spins alone, and a site's is that within a sphere whose radius is about 0.4 of its atom's shortest bond.", "The values leave out spin–orbit coupling."], "caution": "Some of these results are doubtful; see the notes after them.", "values": {"magnetic_order": "antiferromagnetic", "kind_of_order_is_decided_in_this_method": true, "net_moment_μB_per_formula_unit": 0.0, "site_moments_μB": {"La": [0.07, -0.07]}, "list_of_orders": [{"order": "the ground state's order", "energy_meV_per_magnetic_atom": -10.6}, {"order": "no moments", "energy_meV_per_magnetic_atom": 0}]}, "structure": {"cell": {"a": 10.241}, "sites": [["La", "24e", 0.2453, 0, 0], ["Sn", "8c", 0.25, 0.25, 0.25], ["N", "4a", 0, 0, 0]], "relaxed_in": "r²SCAN", "starting_structure": "a calculated one from the Alexandria database"}, "ground_state": {"method": "r²SCAN", "program": "dft", "energy_above_hull_meV_per_atom": 80}, "notes_on_the_results": {"notes": ["By their coarse meshes of k-points, the list's energies can be several meV off.", "Spins are opposed in half of the La–La pairs at 3.55 Å and in half at 3.69 Å. The spins form alternating (111) layers, 3.0 Å apart. The pairs that N bridges at over 140° are La–N–La at 5.02 Å (180°), all opposed. Only some starts reach its moments, and DFT often gives such a metal moments that the real one lacks, so this one's may not be real.", "This is the lowest state found from eight collinear starts. The list's distances and energies, per La, are from rougher runs with fewer k-points, on the structure relaxed from parallel spins. With the two compared states relaxed and with the full k-points, this state lies 13.1 meV per La below the state without moments.", "In its magnetic order, a distortion strains the crystal by up to 0.4% and shifts atoms by up to 0.03 Å, which is averaged out in the structure that is given."]}}